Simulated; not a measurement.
{"formula": "NH6AsO4", "space_group": "I-42d", "property": "the elastic constants, and the bulk, shear and Young's moduli", "method": {"name": "small strains, starting from the crystal as relaxed in revTPSS", "program": "VASP 6.6.1", "run_in": "revTPSS", "as_run": ["VASP strained the relaxed crystal, in revTPSS."], "in_general": "The cell is strained slightly along each independent direction, its atoms are relaxed, and the elastic constants are read from the stresses, in the ground state's own method and magnetic order. The moduli are Hill's means for a dense polycrystal at 0 K. They say how a perfect crystal gives at first, and nothing of when it yields or breaks. Our DFT code, VASP or ABINIT gives the forces and stresses, and our own scripts fit the constants to them. Outside our DFT code they also relax the atoms, and they correct VASP's stress for its cutoff.", "caveats": ["In the real crystal, the H of each of the shortest hydrogen bonds lies in one of two places at random. Here it lies midway between them."]}, "notes": ["VASP strained the relaxed crystal, in revTPSS."], "caution": "Some of these results are doubtful; see the notes after them.", "structure": {"cell": {"a": 7.602, "c": 8.233}, "sites": [["N", "4a", 0, 0, 0], ["H", "8d", 0.3453, 0.25, 0.125], ["H", "16e", 0.0195, 0.6108, 0.3212], ["As", "4b", 0, 0, 0.5], ["O", "16e", 0.0904, 0.6627, 0.8662]], "relaxed_in": "revTPSS", "starting_structure": "a calculated one from the Materials Project"}, "values": {"bulk_modulus_in_GPa": null, "shear_modulus_in_GPa": null, "Young's_modulus_in_GPa": null}, "notes_on_the_results": {"notes": ["Stiffness: a strain of about 1% moves atoms by up to 0.28 Å, and that cell ends about 12 meV per atom below the relaxed crystal. So the crystal is unstable, or only a small barrier keeps it from a lower structure, and there are no reliable elastic constants. Atoms of the site H1 move furthest, one of them roughly along b, under the strain ε₃ = +1%, ε₆ = −1.5% (x along a and y in the plane of a and b).", "A linear fit to the stresses all the same gives, in GPa, C₁₁ = 67.8, C₁₂ = 23.5, C₁₃ = 24.1, C₃₃ = 18.1, C₄₄ = 8.5, C₆₆ = −2.1 (atoms relaxed under strains of about 1%, x along a and y in the plane of a and b). By those the crystal would be mechanically unstable. These numbers may be far off, and don't count as results.", "That fit includes the lower structure's stress, so its numbers aren't this crystal's."]}, "run_times": {"this_calculation": ["The learned potential PET-OMat, finite-difference Hessian to precondition DFT's relaxation, 4 runs (24 atoms): 15 to 17 s each on 4 vCPUs (AMD EPYC), summing to 64 s.", "VASP, revTPSS relaxation in a fixed cell for the elastic constants, 4 runs (24 atoms, 72 k-points): from 10 min (11 steps) to 28 min (15 steps) on 16 vCPUs, summing to 76 min.", "Together these used 20 vCPU-hours."]}}